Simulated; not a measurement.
{"formula": "Mg16Al12Ge", "space_group": "R3m", "property": "orbital make-up of the electronic states", "method": {"name": "r²SCAN, with Löwdin's projections of the states", "program": "our DFT code", "known_error": "In our tests on 61 crystals, our DFT code and VASP agreed within 0.05 eV on a centre and 1 point on a share nine times in ten, but another choice of orbitals often changes a share by 10 to 60% of itself, and typically moves a centre by 0.1 eV, or by 0.3 for an early metal's d and 0.7 for a metal's p."}, "notes": ["Our DFT code projects the states on free atoms' orbitals, made orthogonal by Löwdin's method, and our own script averages over energy, so counts and shares are approximate.", "A shell's centre is the mean energy of the middle 80% of its filled states, over all its element's atoms, and its marks are the means around their 10% and 90% points. Its count includes its share of the bonds, so a formally empty shell has one too.", "Energies are from the Fermi level, and states are counted down to −17 eV. A shell may have gaps between its marks, so its centre is a mean and needn't be a level. Weight in a distant band can pull a mark far out, and the centre too.", "Densities of states are of both spins, and are converged to about 5%, except beside narrow peaks and in dips. Those at the Fermi level are averaged over about 0.1 eV, so beside a steep edge they take in its tail."], "caution": "Some of these results are doubtful; see the notes after them.", "values": {"filled_shells": {"Al 3p": {"electrons_per_atom": 3.0, "centre_eV": -3.32, "lower_mark_eV": -6.8, "upper_mark_eV": -0.9}, "Ge 4s": {"electrons_per_atom": 1.7, "centre_eV": -7.73, "lower_mark_eV": -10.4, "upper_mark_eV": -1.8}, "Ge 4p": {"electrons_per_atom": 3.0, "centre_eV": -3.36, "lower_mark_eV": -7.3, "upper_mark_eV": -0.7}}, "states_at_the_fermi_level_per_eV_per_atom": 0.34, "mean_states_per_eV_per_atom_in_ranges_from_the_fermi_level": {"−1.5 to 0 eV": 0.33, "−0.3 to 0 eV": 0.31, "0 to 0.3 eV": 0.41, "0 to 1.5 eV": 0.42}, "shares_at_the_fermi_level_percent": {"Al 3p": 38, "Ge 4p": 5, "Ge 4s": 1, "the rest": 57}, "states_at_the_fermi_level_per_eV_per_atom_of_its_element": {"Al 3p": 0.31, "Ge 4s": 0.067, "Ge 4p": 0.47}}, "structure": {"cell": {"a": 14.698, "c": 9.125}, "sites": [["Mg", "3a", 0, 0, 0], ["Mg", "9b", 0.098, 0.902, 0.4924], ["Mg", "9b", 0.1163, 0.8837, 0.8872], ["Mg", "9b", 0.1998, 0.8002, 0.1177], ["Mg", "18c", 0.041, 0.3607, 0.3638], ["Al", "9b", 0.208, 0.792, 0.6084], ["Al", "9b", 0.2704, 0.7296, 0.3733], ["Al", "18c", 0.0007, 0.1851, 0.1842], ["Ge", "3a", 0, 0, 0.3033]], "relaxed_in": "r²SCAN", "starting_structure": "a calculated one from the Materials Project"}, "ground_state": {"method": "r²SCAN", "program": "our DFT code", "energy_above_hull_meV_per_atom": 48, "magnetic_order": "none"}, "notes_on_the_results": {"notes": ["Within 1.5 eV of the Fermi level the density of states, per eV and atom and averaged over about 0.1 eV, is highest (0.48) at +0.30 eV. Within 1.5 eV of the Fermi level it is lowest (0.24) at −0.60 eV.", "The rest of the states lies in shells that aren't named, such as most elements' outer s, or in no orbital, as between the atoms. At the Fermi level it is so large that the named shells are a poor description. Most metals' empty p shells aren't projected on, so their neighbours' counts and shares take in part of that weight.", "The remaining notes are on the crystal's structure and ground state.", "Learned potentials relaxed some other structures of this formula and put them higher, and DFT didn't calculate them, so one may still be lower."]}, "run_times": {"this_property": ["Our DFT code, r²SCAN single point with density of states (29 atoms, 5×5×5 k-mesh, 9×9×9 k-mesh for the density of states): 2.8 min on 16 vCPUs (Intel Xeon)."]}}